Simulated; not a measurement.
{"formula": "Ag2CdSiSe4", "space_group": "I-42m", "property": "self-trapping of a carrier as a small polaron", "of": {"carrier": "electron"}, "method": {"name": "r²SCAN+rVV10 supercell at one k-point, searched from several distortions in PBEsol, with the carrier's self-interaction avoided by taking its energy from an orbital of the distorted, neutral cell and its forces from a run with a twentieth of it", "program": "VASP 6.6.1, with our DFT code for the permittivities", "known_error": "In 34 cases in oxides and halides, of which only three were free holes, it agreed with measurement on whether a carrier traps itself."}, "notes": ["A starting distortion around a single atom was calculated for Cd and Si, and for no other element.", "The remaining notes are on the crystal's structure and ground state.", "Another structure of this formula, one from our own calculations in space group I-4, lies 12 meV per atom below the crystal.", "r²SCAN+rVV10 puts Cu's and Ag's filled d levels too high, so such a compound's gap is typically 0.6 to 1.1 eV too narrow, and can close."], "values": {"trapping_energy_eV": 0.0}, "structure": {"cell": {"a": 5.805, "c": 12.01}, "sites": [["Ag", "4d", 0, 0.5, 0.25], ["Cd", "2a", 0, 0, 0], ["Si", "2b", 0, 0, 0.5], ["Se", "8i", 0.2217, 0.2217, 0.3846]], "relaxed_in": "r²SCAN+rVV10", "starting_structure": "a calculated one, made by putting other elements into a structure from the Materials Project or the Crystallography Open Database and relaxing it with the learned potential PET-OMat"}, "ground_state": {"method": "r²SCAN+rVV10", "program": "our DFT code", "energy_above_hull_meV_per_atom": 30, "magnetic_order": "none"}, "notes_on_the_results": {"notes": ["The supercell has 48 atoms, and its images lie 11.0 Å apart. In that cell, at one mean-value k-point, away from Γ, VASP relaxed two starting distortions with PBEsol, in which none bound the electron, and then the likeliest of them with r²SCAN+rVV10. In r²SCAN+rVV10, at that k-point, the undistorted cell's lowest empty orbital is 55% on Se, 26% on Cd, 11% on Ag and 8% on Si, counting only what lies within spheres about the atoms, which would miss much of it if it is s-like.", "No self-trapped electron was found. From the likeliest starting structure it spread too far to count as localised in both functionals, even when the forces that it exerts on the atoms were artificially increased. So the trapping energy is given as 0. A large polaron, wider than the cell, isn't ruled out."]}, "run_times": {"this_property": ["Our DFT code, r²SCAN single point, 2 runs (8 atoms): 8 s (200 k-points) and 9 s (75 k-points) on 4 vCPUs.", "Our DFT code, r²SCAN single point with band energies, 2 runs (8 atoms, 147 k-points): 11 s (bands at 7 k-points) and 16 s (bands at 71 k-points) on 4 vCPUs.", "Our DFT code, r²SCAN DFPT Γ-point phonons, permittivity and Born charges with their ground state (8 atoms, 147 k-points, 8×8×8 k-mesh for the density and further k-points of its own for the field's response): 8.8 min on 4 vCPUs (Intel Xeon Platinum 8259CL).", "pydefect, finite-size charge corrections: 5 s on 4 vCPUs (Intel Xeon)."]}}